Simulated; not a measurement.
{"formula": "C11H11NO5Zn", "space_group": "P2_1", "property": "band gap", "method": {"name": "HSE06, without phonons or spin–orbit coupling, but for the values that name the coupling", "program": "dft", "known_error": "In our tests on crystals other than halides to which it gave 4 to 6 eV, HSE06 missed 14 measured band gaps by 0.4 eV on average, nearly always too narrow, and 28 edges of absorption by as much, either way."}, "notes": ["Coordinates of k are in the reciprocal axes of the conventional cell."], "values": {"band_gap_eV": 5.07, "gap_type": "indirect", "valence_top_at": "zone-boundary point k = (0.5, 0, −0.5)", "conduction_bottom_at": "zone-boundary point k = (0.5, 0.5, 0)", "least_direct_gap_eV": 5.12, "least_direct_gap_at": "zone-boundary point k = (0, 0, 0.5)", "band_gap_with_spin_orbit_eV": 5.07}, "structure": {"cell": {"a": 8.218, "b": 6.269, "c": 11.155, "beta": 103.94}, "sites": [["N", "2a", 0.2625, 0.0006, 0.1694], ["H", "2a", 0.0434, 0.535, 0.4658], ["H", "2a", 0.1311, 0.4954, 0.2683], ["H", "2a", 0.2636, 0.0782, 0.9856], ["H", "2a", 0.3031, 0.3285, 0.1503], ["H", "2a", 0.3192, 0.8804, 0.2267], ["H", "2a", 0.3853, 0.043, 0.6292], ["H", "2a", 0.4849, 0.1864, 0.2265], ["H", "2a", 0.4125, 0.1609, 0.8173], ["H", "2a", 0.4576, 0.7844, 0.9622], ["H", "2a", 0.4803, 0.0092, 0.4367], ["H", "2a", 0.4475, 0.4538, 0.9143], ["Zn", "2a", 0.0147, 0.9687, 0.1708], ["C", "2a", 0.1386, 0.421, 0.4574], ["C", "2a", 0.1418, 0.7822, 0.9883], ["C", "2a", 0.1423, 0.3088, 0.672], ["C", "2a", 0.1893, 0.3992, 0.3482], ["C", "2a", 0.2073, 0.2917, 0.5588], ["C", "2a", 0.2816, 0.9382, 0.0458], ["C", "2a", 0.311, 0.2489, 0.3393], ["C", "2a", 0.3495, 0.2025, 0.2171], ["C", "2a", 0.3318, 0.1444, 0.551], ["C", "2a", 0.3841, 0.1249, 0.4423], ["C", "2a", 0.452, 0.8375, 0.0543], ["O", "2a", 0.0176, 0.7596, 0.0354], ["O", "2a", 0.0111, 0.4232, 0.6635], ["O", "2a", 0.1575, 0.6821, 0.8939], ["O", "2a", 0.2113, 0.2137, 0.7698], ["O", "2a", 0.4678, 0.6655, 0.1389]], "relaxed_in": "r²SCAN+rVV10", "starting_structure": "a measured one from the Crystallography Open Database"}, "ground_state": {"method": "r²SCAN+rVV10", "program": "dft", "energy_above_hull_meV_per_atom": 170, "band_gap_eV": 4.1, "magnetic_order": "none"}, "notes_on_the_results": {"notes": ["Spin–orbit coupling doesn't change the gap in r²SCAN on this structure, and so is taken not to change HSE06's.", "The remaining notes are on the crystal's structure and ground state.", "Its volume ends 6% smaller than in the measured structure from which it began. The calculation leaves out thermal and zero-point expansion."]}, "run_times": {"this_property": ["HSE06 single point with band energies (58 atoms, 12 k-points, bands at 6 k-points): 36 s on 16 vCPUs (AMD EPYC).", "r²SCAN single point, 2 runs (58 atoms): 8 s (18 k-points) and 24 s (72 k-points) on 16 vCPUs (AMD EPYC).", "r²SCAN single point with band energies, 2 runs (58 atoms, 18 k-points): 31 s (bands at 56 k-points) and 31 s (bands at 42 k-points) on 16 vCPUs (AMD EPYC).", "r²SCAN+SOC single point with band energies (58 atoms, 18 k-points, with a search for the band edges over many further k-points): 2.6 min on 16 vCPUs (AMD EPYC).", "Together these used 77 vCPU-minutes.", "Of these, the runs added for a study of the band edges with spin–orbit coupling (methods run: r²SCAN, r²SCAN+SOC) used 67 vCPU-minutes.", "A calculation may also rest on runs that weren't added for it."]}}